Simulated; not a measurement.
{"formula": "BaGa2O4", "space_group": "Cc", "property": "Seebeck coefficient against doping and temperature", "of": {"carriers": "electrons"}, "method": {"name": "Boltzmann equation at a constant relaxation time, on HSE06's bands with spin–orbit coupling, as our own script fitted them to its levels and r²SCAN's", "program": "The DFT code and BoltzTraP2 26.3.1", "known_error": "In our only tests with gaps over 1 eV in r²SCAN, on three oxides and TiCoSb, whose gaps reach 2.2 eV, it fell short of all 14 measured coefficients, typically by a third."}, "notes": ["BoltzTraP2 interpolated the bands from 134 k-points that symmetry leaves distinct, and misses further points near the edges by about 1 meV.", "Each mass is that of one parabolic band with as many electrons and the same conductivity or Seebeck coefficient.", "The values without an axis are for grains of all orientations side by side. In so low a symmetry the axes are the conductivity's principal ones, which are found anew at each doping and temperature.", "While one sign of carrier conducts, the coefficient depends on how the relaxation time changes with energy, and not on its length. The second set of values has scattering in proportion to the density of states, which in doped crystals missed measurements by more, nearly always falling short, and sometimes had the wrong sign.", "The highest power factor is sought among the dopings of 10¹⁷ to 10²¹ per cm³ that give the coefficient the carriers' own sign, and leave the Fermi level within 0.5 eV of the gap.", "Doping only moves the Fermi level in the static crystal's bands, which is crude at 10²¹ per cm³. Phonon drag and polarons are left out, and whether the crystal can be so doped or so heated isn't calculated.", "The remaining notes are on the crystal's structure and ground state.", "The gap in r²SCAN is typically 20 to 30% too narrow, by our tests."], "caution": "Some of these results are doubtful; see the notes after them.", "structure": {"cell": {"a": 7.554, "b": 13.227, "c": 5.887, "beta": 129.23}, "sites": [["Ba", "4a", 0, 0.1265, 0], ["Ga", "4a", 0.113, 0.4338, 0.7511], ["Ga", "4a", 0.3216, 0.2206, 0.8103], ["O", "4a", 0.1031, 0.2457, 0.4134], ["O", "4a", 0.2318, 0.4835, 0.5756], ["O", "4a", 0.2293, 0.3115, 0.9551], ["O", "4a", 0.3121, 0.0928, 0.9348]], "relaxed_in": "r²SCAN", "starting_structure": "a calculated one from the Alexandria database"}, "values": {"net_doping_per_cm3": [1e+18, 1e+19, 1e+20, 1e+21], "seebeck_coefficient_microvolt_per_K": {"300 K": [-373, -186, -55, null], "600 K": [-464, -269, -104, null], "900 K": [-517, -321, -142, null]}, "seebeck_coefficient_with_scattering_by_density_of_states_microvolt_per_K": {"300 K": [-324, -144, -34, null], "600 K": [-414, -222, -69, null], "900 K": [-466, -272, -100, null]}, "seebeck_coefficient_by_axis_microvolt_per_K": {"best conducting": {"300 K": [-373, -186, -55, null], "600 K": [-464, -269, -104, null], "900 K": [-518, -321, -143, null]}, "second": {"300 K": [-373, -186, -55, null], "600 K": [-464, -269, -104, null], "900 K": [-518, -321, -143, null]}, "third": {"300 K": [-373, -185, -55, null], "600 K": [-463, -269, -103, null], "900 K": [-516, -320, -141, null]}}, "conductivity_over_relaxation_time_1e18_per_ohm_m_s": {"300 K": [0.071, 0.7, 6.6, null], "600 K": [0.069, 0.68, 6.5, null], "900 K": [0.067, 0.66, 6.4, null]}, "conductivity_over_relaxation_time_by_axis_1e18_per_ohm_m_s": {"best conducting": {"300 K": [0.075, 0.74, 7.0, null], "600 K": [0.073, 0.72, 6.9, null], "900 K": [0.071, 0.7, 6.8, null]}, "second": {"300 K": [0.071, 0.71, 6.7, null], "600 K": [0.069, 0.69, 6.6, null], "900 K": [0.067, 0.67, 6.5, null]}, "third": {"300 K": [0.066, 0.65, 6.1, null], "600 K": [0.064, 0.63, 6.0, null], "900 K": [0.062, 0.61, 5.9, null]}}, "fermi_level_above_the_conduction_band_bottom_eV": {"300 K": [-0.05, 0.03, 0.19, null], "600 K": [-0.15, -0.02, 0.18, null], "900 K": [-0.27, -0.09, 0.16, null]}, "conductivity_mass_in_electron_masses": {"300 K": [0.4, 0.4, 0.43, null], "600 K": [0.41, 0.41, 0.43, null], "900 K": [0.42, 0.42, 0.44, null]}, "seebeck_mass_in_electron_masses": {"300 K": [0.39, 0.39, 0.4, null], "600 K": [0.4, 0.4, 0.4, null], "900 K": [0.4, 0.4, 0.41, null]}, "highest_power_factor_over_relaxation_time_1e10_W_per_m_K2_s": {"300 K": 2.6, "600 K": 7.2, "900 K": 13}, "doping_at_that_power_factor_per_cm3": {"300 K": 2e+19, "600 K": 6e+19, "900 K": 1e+20}, "seebeck_coefficient_at_that_power_factor_microvolt_per_K": {"300 K": -129, "600 K": -131, "900 K": -135}, "gap_of_these_bands_eV": 4.68}, "ground_state": {"method": "r²SCAN", "program": "dft", "energy_above_hull_meV_per_atom": 58, "magnetic_order": "none"}, "notes_on_the_results": {"notes": ["The bands are r²SCAN's, corrected by a fit to HSE06's own levels at 39 k-points. Near the edges the fit misses a point that is left out of it by about 3 meV, on average.", "The bands have a gap of 4.68 eV, against a gap of 3.57 eV in r²SCAN with spin–orbit coupling.", "Within 0.3 eV of their bottom, the conduction bands have minima at Γ (one valley).", "A null Seebeck coefficient at one doping is where the Fermi level would lie over 0.5 eV beyond the gap, which wasn't calculated.", "The remaining notes are on the crystal's structure and ground state.", "The crystal lies 58 meV per atom above another structure of this formula, one built by analogy with a form of BaFe₂O₄, in space group Cmc2_1."]}, "run_times": {"this_property": ["r²SCAN+SOC single point with band energies, 4 runs (14 atoms, 36 k-points): from 10 s (bands at 9 k-points) to 48 s (bands at 67 k-points) on 16 vCPUs, summing to 2.0 min.", "Gaussian-process model of a hybrid's correction to the bands, 3 runs: 1 to 2 s each on 4 vCPUs (AMD EPYC), summing to 4 s.", "HSE06+SOC single point with band energies, 2 runs (14 atoms, 20 k-points, light settings): 2.4 min (bands at 18 k-points) and 5.5 min (bands at 12 k-points) on 16 vCPUs.", "BoltzTraP2, band interpolation and Boltzmann transport (14 atoms, 26 bands, 134 irreducible k-points): 9 s on 4 vCPUs (AMD EPYC).", "BoltzTraP2, band interpolation and search for valleys (14 atoms, 26 bands, 134 irreducible k-points): 3 s on 4 vCPUs (AMD EPYC).", "Together these used 2.6 vCPU-hours."]}}